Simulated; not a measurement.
{"material": "Al0.75Sc0.25N with Si on 8.33% of the cation sites and C on 8.33% of the anion sites, stress-free", "wanted": "its permittivity, stiffness and piezoelectric constants", "series": ["Wurtzites with 4 Si on cation sites and 4 C on anion sites, in a cell of 48 formula units, stress-free: the host changes", "Al0.75Sc0.25N with n Si on cation sites and n C on anion sites, in a cell of 48 formula units, stress-free: the number n changes", "Al0.75Sc0.25N with 4 X on cation sites and 4 C on anion sites, in a cell of 48 formula units, stress-free: the element X changes"], "method": "Plane-wave PAW DFT in our DFT code, at 0 K, in a neutral periodic cell of 48 formula units, Al32Sc12Si4C4N44, with a smooth cutoff centred at 570 eV (510 in HSE06). Structures were searched with the learned potential PET-MAD, and relaxed on the forces of r²SCAN+rVV10. The cations are in one fixed quasi-random arrangement. Vacancies and guest anions are on the lowest sites that a search of the stress-free phase found. The cell's a and c are relaxed, and it keeps its hexagonal shape. Values in r²SCAN, PBEsol, LDA and HSE06 are each relaxed again in that functional, on its own lattice. Gaps are between the last filled and the first empty level on four k-points that include Γ, after a search for lower electronic states. Optical permittivities and Born charges are by perturbation theory, on k-points that our DFT code refines. The ions' harmonic response, the stiffness and the Berry phases are by finite differences on the k-point (¼, ¼, ¼), and in HSE06 on those four points.", "definitions": "Permittivities are relative and at fixed strain, stiffnesses are at fixed field, and piezoelectric constants are the proper ones. All are those of one domain, with no part from moving walls, hopping defects or a change of phase. Axis 3 is c, from a cation to the anion that it bonds along c, and the tensors are averaged about it. d33f = e33/C33 and e31f = e31 − e33·C13/C33 are a clamped film's, kt² = e33²/(e33² + ε₀·ε33·C33), and the sound speed is the longitudinal one at open circuit. The effective polar frequency is that at which one vibration with all the Born charges' strength would give the ions' part of the permittivity. The shifts are means along axis 3, for a field or a strain along it, and linearity is tested only there. Coordinations are Hoppe's effective ones.", "known_errors": ["Mean errors of r²SCAN+rVV10 against measurements at room temperature, with marks that were set beforehand: undoped wurtzites' stiffness, 5% on 15 values (mark 10%); undoped wurtzites' piezoelectric constants, 17% on 6 values (mark 20%); undoped wurtzites' static permittivity, 8% on 5 values (mark 15%); AlScN's stiffness, 5% on 14 values (mark 10%) and 8% on 6 changes with doping (mark 50%); AlScN's piezoelectric constants e, 10% on 11 values (mark 20%) and 22% on 2 changes with doping (mark 50%); AlScN's piezoelectric constants d, 13% on 7 values (mark 30%); d33 in wurtzite alloys other than AlScN, 57% on 4 values (mark 30%), which misses; their gain in d33, 37% on 6 changes with doping (mark 50%); AlN alloys' coupling, 36% on 7 values (mark 30%) and 65% on 2 changes with doping (mark 50%), which misses; AlN alloys' sound speed, 6% on 5 values (mark 7%) and 20% on 3 changes with doping (mark 50%); AlN alloys' static permittivity, 19% on 8 values (mark 20%); wurtzites' optical permittivity, 12% on 11 values (mark 10%) and 37% on 5 changes with doping (mark 50%), which misses.", "For AlN and its alloys alone, the sizes were off by these amounts: static permittivity −35 to +15% (9 values); constants e −13 to +24% (14 values); constants d −22 to +28% (9 values); coupling −4 to +94% (7 values); stiffness −16 to +14% (19 values); optical permittivity −6 to −3% (3 values).", "Most alloys' measured values are films' or resonators', and laboratories differ by up to about half, so that error may not all be the method's. Strained films, GaN's piezoelectric constants and hosts other than AlN, GaN and ZnO weren't checked against measurements.", "Against denser k-meshes, in three alloys, the semilocal permittivities, stiffnesses and e33 moved by 0.2% at most, and the shears' e by under 2%.", "In 8 polar cells VASP, along our DFT code's patterns of shifts, differed on average by 12.6% in the ions' part of ε33, 1.2% in e33 and 0.3% in C33.", "In 12 nitride alloys, the standard deviation between two or three quasi-random arrangements was 0 to 8% in e33, 1 to 12% in d33f and 0 to 5% in ε33."], "phases": {"wurtzite": {"static_permittivity_33": {"r²SCAN+rVV10": 12.9, "r²SCAN": 12.91, "PBEsol": 13.84, "LDA": 13.63, "HSE06": 12.76}, "static_permittivity_11": {"r²SCAN+rVV10": 9.46, "r²SCAN": 9.5, "PBEsol": 10.05, "LDA": 9.86, "HSE06": 9.27}, "optical_permittivity_33": {"r²SCAN+rVV10": 5.28, "r²SCAN": 5.26, "PBEsol": 5.79, "LDA": 5.72, "HSE06": 5.04}, "optical_permittivity_11": {"r²SCAN+rVV10": 5.04, "r²SCAN": 5.02, "PBEsol": 5.49, "LDA": 5.44, "HSE06": 4.82}, "e33_C_per_m2": {"r²SCAN+rVV10": 2.42, "r²SCAN": 2.34, "PBEsol": 2.56, "LDA": 2.69, "HSE06": 2.45}, "e31_C_per_m2": {"r²SCAN+rVV10": -0.73, "r²SCAN": -0.7, "PBEsol": -0.75, "LDA": -0.79, "HSE06": -0.72}, "e15_C_per_m2": {"r²SCAN+rVV10": -0.24, "r²SCAN": -0.22, "PBEsol": -0.25, "LDA": -0.26, "HSE06": -0.23}, "d33_pm_per_V": {"r²SCAN+rVV10": 15.8, "r²SCAN": 14.9, "PBEsol": 19.6, "LDA": 20.4, "HSE06": 16.1}, "d31_pm_per_V": {"r²SCAN+rVV10": -5.6, "r²SCAN": -5.3, "PBEsol": -6.9, "LDA": -7.2, "HSE06": -5.7}, "d15_pm_per_V": {"r²SCAN+rVV10": -2.2, "r²SCAN": -2.0, "PBEsol": -2.5, "LDA": -2.5, "HSE06": -2.1}, "d33f_pm_per_V": {"r²SCAN+rVV10": 9.91, "r²SCAN": 9.51, "PBEsol": 11.64, "LDA": 11.9, "HSE06": 10.11}, "e31f_C_per_m2": {"r²SCAN+rVV10": -1.99, "r²SCAN": -1.89, "PBEsol": -2.22, "LDA": -2.38, "HSE06": -2.01}, "thickness_coupling_kt2_percent": {"r²SCAN+rVV10": 17.4, "r²SCAN": 16.3, "PBEsol": 19.6, "LDA": 21.0, "HSE06": 18.0}, "C33_GPa": {"r²SCAN+rVV10": 244, "r²SCAN": 246, "PBEsol": 220, "LDA": 226, "HSE06": 242}, "C11_GPa": {"r²SCAN+rVV10": 335, "r²SCAN": 334, "PBEsol": 316, "LDA": 330, "HSE06": 337}, "C12_GPa": {"r²SCAN+rVV10": 153, "r²SCAN": 149, "PBEsol": 150, "LDA": 160, "HSE06": 152}, "C13_GPa": {"r²SCAN+rVV10": 128, "r²SCAN": 125, "PBEsol": 126, "LDA": 134, "HSE06": 128}, "C44_GPa": {"r²SCAN+rVV10": 110, "r²SCAN": 110, "PBEsol": 102, "LDA": 107, "HSE06": 112}, "sound_speed_along_c_km_per_s": {"r²SCAN+rVV10": 9.37, "r²SCAN": 9.37, "PBEsol": 9.02, "LDA": 9.12, "HSE06": 9.36}, "gap_eV": {"r²SCAN+rVV10": 2.82, "r²SCAN": 2.85, "PBEsol": 2.44, "LDA": 2.39, "HSE06": 3.64}, "lattice_constants_A": {"r²SCAN+rVV10": [3.224, 4.978], "r²SCAN": [3.227, 4.991], "PBEsol": [3.23, 4.968], "LDA": [3.207, 4.919], "HSE06": [3.225, 4.974]}, "what_explains_them_in_r²SCAN+rVV10": {"c_over_a": 1.544, "mean_u": 0.3929, "least_and_most_buckling_of_a_column_A": [0.34, 0.67], "volume_per_cation_site_A3": 22.4, "density_g_per_cm3": 3.366, "by_element": {"Al": {"coordination": 4.0, "bond_A": 1.909, "bader_charge_e": 2.49, "born_charge_11_33_e": [2.6, 2.74], "shift_against_N_pm_per_MV_per_cm": 0.25, "shift_against_N_pm_per_percent_of_strain": 0.97}, "Si": {"coordination": 4.0, "bond_A": 1.819, "bader_charge_e": 3.03, "born_charge_11_33_e": [3.01, 3.07], "shift_against_N_pm_per_MV_per_cm": 0.2, "shift_against_N_pm_per_percent_of_strain": 0.44}, "Sc": {"coordination": 4.0, "bond_A": 2.079, "bader_charge_e": 1.89, "born_charge_11_33_e": [3.07, 3.34], "shift_against_N_pm_per_MV_per_cm": 0.48, "shift_against_N_pm_per_percent_of_strain": 2.41}, "N": {"coordination": 3.8, "bond_A": 1.924, "bader_charge_e": -2.33, "born_charge_11_33_e": [-2.76, -2.92]}, "C": {"coordination": 3.9, "bond_A": 1.926, "bader_charge_e": -2.99, "born_charge_11_33_e": [-2.61, -2.95], "shift_against_N_pm_per_MV_per_cm": -0.06, "shift_against_N_pm_per_percent_of_strain": -0.72}}, "largest_shear_stress_that_the_held_shape_leaves_GPa": 1.0, "vacancies'_and_guest_anions'_sites": [{"what": "C", "bonded_sites": ["Al", "Al", "Al", "Si"], "nearest_dopant_A": 1.9}, {"what": "C", "bonded_sites": ["Al", "Al", "Si", "Si"], "nearest_dopant_A": 2.0}, {"what": "C", "bonded_sites": ["Al", "Al", "Si", "Si"], "nearest_dopant_A": 1.9}, {"what": "C", "bonded_sites": ["Al", "Al", "Al", "Si"], "nearest_dopant_A": 2.0}], "effective_polar_frequency_11_33_per_cm": [630, 509], "ions'_part_of_the_permittivity_33": {"linear": 7.62, "between fields of ±1 MV/cm": 7.61}, "with_the_ions_clamped": {"e33_C_per_m2": -0.49, "C33_GPa": 395}, "ions'_part_of_e33_C_per_m2": {"linear": 2.91, "between strains of ±0.5%": 2.92}}}}, "changes": {"from": "AlN with Sc on 25% of the cation sites, stress-free", "the wurtzite phase's static permittivity along c": {"r²SCAN+rVV10": 0.93, "r²SCAN": 0.93, "PBEsol": 1.04, "LDA": 1.05, "HSE06": 0.9, "methods_agree_on_the_sign": "yes"}, "the wurtzite phase's e33, in C/m²": {"r²SCAN+rVV10": 0.17, "r²SCAN": 0.17, "PBEsol": 0.2, "LDA": 0.2, "HSE06": 0.18, "methods_agree_on_the_sign": "yes"}, "the wurtzite phase's d33 with its plane clamped, in pm/V": {"r²SCAN+rVV10": 0.85, "r²SCAN": 0.85, "PBEsol": 1.09, "LDA": 1.06, "HSE06": 0.91, "methods_agree_on_the_sign": "yes"}, "the wurtzite phase's thickness coupling kt², in %": {"r²SCAN+rVV10": 1.3, "r²SCAN": 1.3, "PBEsol": 1.6, "LDA": 1.5, "HSE06": 1.4, "methods_agree_on_the_sign": "yes"}, "the wurtzite phase's C33, in GPa": {"r²SCAN+rVV10": -4, "r²SCAN": -5, "PBEsol": -4, "LDA": -4, "HSE06": -4, "methods_agree_on_the_sign": "yes"}}, "r²SCAN+rVV10_structure_of_the_wurtzite_phase": {"cell_A": [[9.672, 0.0, 0.0], [0.0, 11.168, 0.0], [0.0, 0.0, 9.955]], "fractional_positions": {"Al": "0.9987 0.0039 0.0010; 0.1603 0.2506 0.0029; 0.9986 0.1630 0.2538; 0.1628 0.4151 0.2422; 0.9931 0.0027 0.5050; 0.1527 0.2561 0.5004; 0.9940 0.1727 0.7538; 0.0003 0.5051 0.9937; 0.1555 0.9203 0.2601; 0.9930 0.4959 0.4982; 0.1564 0.7537 0.5056; 0.9910 0.6651 0.7489; 0.1585 0.9206 0.7486; 0.3281 0.1731 0.2631; 0.5033 0.4067 0.2604; 0.5093 0.2479 0.5015; 0.3355 0.4976 0.0067; 0.4995 0.7489 0.9993; 0.5063 0.9206 0.2615; 0.5118 0.7484 0.5038; 0.5047 0.9104 0.7456; 0.8349 0.2443 0.0013; 0.6699 0.1590 0.2591; 0.6747 0.9975 0.5067; 0.8333 0.2530 0.5013; 0.6751 0.1648 0.7495; 0.8419 0.7491 0.0015; 0.8401 0.9195 0.2565; 0.6803 0.5014 0.4996; 0.8314 0.7505 0.4995; 0.6798 0.6683 0.7590; 0.8405 0.9148 0.7501", "Si": "0.1554 0.4153 0.7581; 0.0034 0.6731 0.2560; 0.8376 0.4188 0.7589; 0.6640 0.5012 0.0023", "Sc": "0.1574 0.7515 0.9935; 0.3316 0.9995 0.0065; 0.5039 0.2541 0.0010; 0.3326 0.9956 0.4858; 0.3275 0.1661 0.7374; 0.5069 0.4196 0.7376; 0.3308 0.6706 0.2470; 0.3248 0.4937 0.4838; 0.3299 0.6661 0.7416; 0.6720 0.9917 0.9933; 0.8383 0.4127 0.2296; 0.6688 0.6697 0.2274", "N": "0.0000 0.0025 0.1941; 0.1607 0.2474 0.1970; 0.9953 0.1652 0.4456; 0.1441 0.4109 0.4297; 0.9971 0.0090 0.6941; 0.1466 0.2639 0.6915; 0.9978 0.1658 0.9439; 0.0147 0.5257 0.1912; 0.1474 0.7578 0.2066; 0.9974 0.6652 0.4353; 0.1449 0.9128 0.4472; 0.1475 0.7574 0.6970; 0.9884 0.6629 0.9358; 0.1552 0.9269 0.9375; 0.3303 0.0025 0.2288; 0.5014 0.2419 0.2134; 0.3289 0.1850 0.4579; 0.5191 0.4124 0.4535; 0.3330 0.9834 0.6956; 0.5154 0.2421 0.6924; 0.3240 0.1723 0.9455; 0.5078 0.4338 0.9467; 0.3377 0.4846 0.2084; 0.4949 0.7687 0.1901; 0.3315 0.6816 0.4619; 0.5199 0.9102 0.4495; 0.3092 0.4843 0.6910; 0.5188 0.7466 0.6927; 0.3391 0.6610 0.9583; 0.4966 0.9049 0.9333; 0.6705 0.9962 0.2049; 0.8326 0.2312 0.1927; 0.6721 0.1621 0.4507; 0.8327 0.4138 0.4388; 0.6735 0.9982 0.7000; 0.8320 0.2608 0.6961; 0.6775 0.1666 0.9368; 0.6510 0.4883 0.1822; 0.8605 0.7558 0.1976; 0.6712 0.6635 0.4425; 0.8353 0.9159 0.4470; 0.6947 0.5040 0.6919; 0.8352 0.7534 0.6892; 0.8516 0.9082 0.9400", "C": "0.1680 0.4166 0.9435; 0.9972 0.4932 0.6967; 0.8225 0.4167 0.9507; 0.6707 0.6621 0.9626"}}, "run_times": ["one phase's search with PET-MAD, and its r²SCAN+rVV10 relaxations in our DFT code, 2 runs (96 atoms): 512 to 2,725 s each on 8 vCPUs (AMD EPYC).", "r²SCAN+rVV10 relaxations and responses to fields and strains, for 1 phase, in our DFT code (96 atoms): 977 s on 16 vCPUs (Intel Xeon 6975P-C).", "the phases relaxed again in r²SCAN, in our DFT code, with steps from PET-MAD (96 atoms): 48 s on 8 vCPUs (AMD EPYC).", "r²SCAN relaxations and responses to fields and strains, for 1 phase, in our DFT code (96 atoms): 470 s on 16 vCPUs (AMD EPYC).", "the phases relaxed again in PBEsol, in our DFT code, with steps from PET-MAD (96 atoms): 37 s on 8 vCPUs (Intel Xeon).", "PBEsol relaxations and responses to fields and strains, for 1 phase, in our DFT code (96 atoms): 627 s on 16 vCPUs (AMD EPYC).", "the phases relaxed again in LDA, in our DFT code, with steps from PET-MAD (96 atoms): 28 s on 8 vCPUs (AMD EPYC).", "LDA relaxations and responses to fields and strains, for 1 phase, in our DFT code (96 atoms): 514 s on 16 vCPUs (AMD EPYC).", "HSE06 relaxations and responses to fields and strains, for 1 phase, in our DFT code (96 atoms): 136 s on one H100."]}